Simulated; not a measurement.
{"formula": "CaRuF6", "space_group": "R-3", "property": "effective masses", "method": {"name": "r²SCAN without spin–orbit coupling or phonons, as the bare bands' conductivity masses, averaged over each edge's carriers at 300 K", "program": "The DFT code and BoltzTraP2 26.3.1", "known_error": "We have no test on magnets or on bands as narrow as its electrons' and holes', whose masses depend strongly on the functional, and whose real carriers often hop as small polarons."}, "notes": ["A carrier's mass is the harmonic mean over directions.", "The distance to the next band is the least at one k-point, among the states within 0.1 eV of the edge.", "The masses are averaged over magnetic domains.", "A density-of-states mass is that of one band with both spins which would hold as many carriers.", "The moments are held in their order, which a real crystal may have lost at 300 K. Another order, even of nearly the same energy, can halve or double a heavy mass.", "Coordinates of k are in the reciprocal axes of the conventional cell.", "The remaining notes are on the crystal's structure and ground state.", "r²SCAN can choose the wrong magnetic order, or give one to a crystal that really has none."], "caution": "Some of these results are doubtful; see the notes after them.", "structure": {"cell": {"a": 5.289, "c": 14.831}, "sites": [["Ca", "3a", 0, 0, 0], ["Ru", "3b", 0, 0, 0.5], ["F", "18f", 0.0332, 0.3813, 0.2434]], "relaxed_in": "r²SCAN", "starting_structure": "a calculated one, made by putting other elements into a structure from the Materials Project or the Crystallography Open Database and relaxing it with the learned potential PET-OMat"}, "values": {"electron_mass_mₑ": 18, "electron_masses_by_direction_mₑ": {"in the ab plane": 22, "along c": 13}, "electron_density_of_states_mass_mₑ": 14, "effective_density_of_conduction_states_at_300_K_per_cm3": 1.3e+21, "conduction_bottom_at": "Γ", "distance_to_the_next_conduction_band_of_its_spin_eV": 0.0, "distance_to_the_conduction_bottom_of_the_other_spin_eV": 1.81, "hole_mass_mₑ": 14, "hole_masses_by_direction_mₑ": {"in the ab plane": 16, "along c": 11}, "hole_density_of_states_mass_mₑ": 8.1, "effective_density_of_valence_states_at_300_K_per_cm3": 5.8e+20, "valence_top_at": "zone-boundary point k = (0, 0, 1.5)", "distance_to_the_next_valence_band_of_its_spin_eV": "over 3", "distance_to_the_valence_top_of_the_other_spin_eV": 0.73}, "ground_state": {"method": "r²SCAN", "program": "dft", "energy_above_hull_meV_per_atom": 0, "magnetic_order": "ferromagnetic", "kind_of_order_is_decided_in_this_method": false}, "notes_on_the_results": {"notes": ["Holes, whose edge lies at the zone-boundary point k = (0, 0, 1.5): 16.0 mₑ in the ab plane and 10.8 along c, with a harmonic mean of 13.8. Their density-of-states mass, that of one band with both spins which would hold as many carriers as all their valleys do, is 8.14 mₑ. At the edge's own wavevector, the next band of its spin lies 3.59 eV lower. Among the states within 0.1 eV of the edge, that vertical distance falls to about 3.46 eV. The other spin's edge lies about 0.73 eV lower.", "HSE06 puts the conduction bottom at zone-boundary point k = (0, 0.5, 1), so the electrons' masses may differ from these.", "The gap of these bands, 0.62 eV, is well under HSE06's, 2.46, so their edges may be other states than the real ones, or have other shapes.", "The remaining notes are on the crystal's structure and ground state.", "The magnetic order is undecided, since the lowest states are too close to rank with confidence.", "A distortion to a lower symmetry strains the crystal by up to 0.8% and shifts atoms by up to 0.03 Å, which is averaged out in the structure that is given.", "Without a U, the gap in r²SCAN of a compound with moments on an open d shell can be several times too narrow.", "The ground state leaves out spin–orbit coupling, which is strong on Ru, and can change or remove the moments, and with them the order and any gap."]}, "run_times": {"this_property": ["r²SCAN single point with band energies, 4 runs (8 atoms, 7×7×7 k-mesh, spin-polarised): from 18 s (bands at 226 k-points) to 21 s (bands at 320 k-points) on 16 vCPUs (AMD EPYC), summing to 79 s.", "BoltzTraP2, band interpolation and Boltzmann transport (8 atoms, 3 bands, 483 irreducible k-points): 8 s on 4 vCPUs (AMD EPYC).", "Together these used 22 vCPU-minutes."]}}